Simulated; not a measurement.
{"formula": "Li2VO(SO4)2", "space_group": "I4cm", "property": "band gap", "method": {"name": "HSE06, without phonons or spin–orbit coupling", "program": "dft", "known_error": "In our tests on seven magnetic oxides of Ti or V, HSE06's gap was 0.9 to 2.2 eV wider than the measured one."}, "notes": ["Excitations within a partly filled d shell can absorb light far below this gap.", "Coordinates of k are in the reciprocal axes of the conventional cell.", "The remaining notes are on the crystal's structure and ground state.", "r²SCAN+U can choose the wrong magnetic order, or give one to a crystal that really has none.", "A U can give moments to a compound with one d electron that really has none, as it does the metal SrVO₃, and VO₂, whose ions really pair."], "values": {"band_gap_eV": 4.71, "gap_type": "direct", "valence_top_at": "zone-boundary point k = (1, 0, 0)", "conduction_bottom_at": "zone-boundary point k = (1, 0, 0)", "least_direct_gap_eV": 4.71, "sizes_of_the_largest_moments_within_atomic_spheres_μB": {"V": 0.72, "O": 0.12}}, "structure": {"cell": {"a": 8.809, "c": 8.732}, "sites": [["Li", "8c", 0.1116, 0.6116, 0], ["V", "4a", 0, 0, 0.1669], ["S", "8c", 0.1953, 0.6953, 0.6426], ["O", "4a", 0, 0, 0.3476], ["O", "8c", 0.1104, 0.6104, 0.5274], ["O", "8c", 0.1552, 0.6552, 0.7969], ["O", "16d", 0.1366, 0.1755, 0.6142]], "relaxed_in": "r²SCAN+U (U = 1 eV on V)", "starting_structure": "a calculated one from the Materials Cloud three-dimensional crystals database, as copied in the data set Massive Atomic Diversity"}, "ground_state": {"method": "r²SCAN+U", "program": "dft", "energy_above_hull_meV_per_atom": 1, "band_gap_eV": 3.05, "magnetic_order": "antiferromagnetic"}, "notes_on_the_results": {"notes": ["The valence bands are as high at the zone-boundary point k = (0.5, 0, 0.5), to within 0.01 eV.", "The conduction bands are as low at the zone-boundary point k = (0.5, 0.5, 0), to within 0.01 eV."]}, "run_times": {"this_property": ["HSE06 single point with band energies (28 atoms, 3×3×3 k-mesh, bands at 6 k-points, spin-polarised): 2.0 min on 16 vCPUs (AMD EPYC)."]}}